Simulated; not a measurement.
{"formula": "Lu3Al5O12", "space_group": "Ia-3d", "property": "thermal expansion", "method": {"name": "the quasi-harmonic approximation to first order (Grüneisen's relation), by finite displacements in r²SCAN", "program": "The DFT code for the forces and stresses, with our own scripts for the phonons and their sums", "known_error": "In our test of r²SCAN on 31 insulators without moments, mostly simple and all bonded in three dimensions, the mean coefficient near 300 K was typically 9% from the measured one, and nine in ten were within 20%."}, "notes": ["The phonons are frozen waves at one special wavevector, in a supercell of 160 atoms, with the crystal pulled and pushed by up to 0.8%.", "The modes and the stiffness are kept as at 0 K, so above 300 K a real crystal's coefficient usually rises further than these do.", "The full quasi-harmonic approximation, which lets the crystal soften as it swells and here, as a simplification, takes each frequency as a straight line in the strain, tends to overshoot in insulators.", "In our test, a finer set of wavevectors typically moved the Grüneisen parameter of a group of modes by under 0.1, but by up to 0.4, and its mean frequency by up to 6%.", "The listed modes are at the volume of 0 K, and their Grüneisen parameters are for pressure from all sides. A single mode's is less sure than a group's, above all at a low frequency.", "Left out are defects, melting and other changes of phase, and any anharmonicity beyond the modes' shift with strain.", "A mean coefficient is over the directions, and at one temperature unless a range is named. The bulk moduli are Reuss's bound. Those at 0 and 300 K are the static lattice's at those temperatures' volumes, so they have only the softening that comes from swelling. The modes are grouped by frequency, and their Grüneisen parameters are weighted by heat capacity. Those, the thermal pressures and any compliances are at the volume of 0 K with zero-point motion, and the mean coefficient is the thermal pressure over three times the modulus there.", "The remaining notes are on the crystal's structure and ground state.", "The gap in r²SCAN is typically 20 to 30% too narrow, by our tests."], "values": {"mean_linear_expansion_at_300_K_1e-6_per_K": 6.7, "mean_linear_expansion_by_temperature_1e-6_per_K": {"100 K": 2.6, "200 K": 5.2, "300 K": 6.7, "400 K": 7.5, "500 K": 8.0, "700 K": 8.5, "1000 K": 8.8, "1300 K": 8.9}, "mean_linear_expansion_from_300_to_1000_K_1e-6_per_K": 8.2, "fully_quasi_harmonic_expansion_at_300_K_1e-6_per_K": 6.9, "mean_gruneisen_parameter_at_300_K": 1.38, "mean_frequency_by_third_of_the_modes_cm-1": {"lowest": 195, "middle": 406, "highest": 682}, "gruneisen_parameter_by_third_of_the_modes": {"lowest": 1.7, "middle": 1.2, "highest": 1.1}, "part_of_mean_expansion_by_third_of_the_modes_1e-6_per_K": {"lowest": 3.6, "middle": 2.0, "highest": 1.1}, "thermal_pressure_at_300_K_MPa_per_K": 3.8, "zero_point_swelling_percent_of_volume": 0.76, "volume_at_300_K_Å3_per_atom": 10.64, "density_at_300_K_g_per_cm3": 6.65, "static_bulk_modulus_GPa": 194, "bulk_modulus_at_0_K_GPa": 189, "bulk_modulus_at_300_K_GPa": 187, "heat_capacity_at_constant_pressure_at_300_K_J_per_K_mol_atoms": 17.6, "specific_heat_at_300_K_J_per_g_K": 0.414, "calculated_wavevectors": [{"at": "H", "modes_as_cm-1_and_gruneisen_parameter": [[85, 2.4], [85, 2.4], [86, 2.5], [86, 2.5], [86, 2.5], [86, 2.5], [88, 1.6], [88, 1.6], [88, 1.6], [88, 1.6], [88, 1.6], [88, 1.6], [107, 2.5], [107, 2.5], [107, 2.5], [107, 2.5], [107, 2.5], [107, 2.5], [107, 2.6], [107, 2.6], [107, 2.6], [107, 2.6], [134, 1.5], [134, 1.5], [134, 1.5], [134, 1.5], [134, 1.5], [134, 1.5], [154, 2.5], [154, 2.5], [160, 1.2], [160, 1.2], [160, 1.2], [160, 1.2], [160, 1.2], [160, 1.2], [174, 1.72], [174, 1.72], [174, 1.72], [174, 1.72], [213, 1.34], [213, 1.34], [213, 1.34], [213, 1.34], [213, 1.34], [213, 1.34], [220, 1.67], [220, 1.67], [264, 1.22], [264, 1.22], [264, 1.22], [264, 1.22], [264, 1.22], [264, 1.22], [264, 1.08], [264, 1.08], [264, 1.08], [264, 1.08], [266, 1.96], [266, 1.96], [275, 1.62], [275, 1.62], [275, 1.62], [275, 1.62], [275, 1.62], [275, 1.62], [287, 1.24], [287, 1.24], [287, 1.24], [287, 1.24], [287, 1.24], [287, 1.24], [301, 1.74], [301, 1.74], [301, 1.74], [301, 1.74], [301, 1.74], [301, 1.74], [322, 0.81], [322, 0.81], [323, 1.55], [323, 1.55], [323, 1.55], [323, 1.55], [323, 1.55], [323, 1.55], [328, 1.41], [328, 1.41], [328, 1.41], [328, 1.41], [349, 1.2], [349, 1.2], [349, 1.2], [349, 1.2], [349, 1.2], [349, 1.2], [361, 1.26], [361, 1.26], [361, 1.26], [361, 1.26], [361, 1.26], [361, 1.26], [369, 0.43], [369, 0.43], [384, 0.95], [384, 0.95], [384, 0.95], [384, 0.95], [396, 1.1], [396, 1.1], [396, 1.1], [396, 1.1], [396, 1.1], [396, 1.1], [402, 0.96], [402, 0.96], [402, 0.96], [402, 0.96], [402, 0.96], [402, 0.96], [415, 0.84], [415, 0.84], [415, 0.84], [415, 0.84], [418, 1.12], [418, 1.12], [418, 1.12], [418, 1.12], [418, 1.12], [418, 1.12], [426, 1.01], [426, 1.01], [437, 1.36], [437, 1.36], [437, 1.36], [437, 1.36], [437, 1.36], [437, 1.36], [442, 1.26], [442, 1.26], [442, 1.26], [442, 1.26], [442, 1.26], [442, 1.26], [466, 1.55], [466, 1.55], [466, 1.6], [466, 1.6], [466, 1.6], [466, 1.6], [473, 0.99], [473, 0.99], [473, 0.99], [473, 0.99], [473, 0.99], [473, 0.99], [498, 1.07], [498, 1.07], [498, 1.07], [498, 1.07], [498, 1.07], [498, 1.07], [538, 0.86], [538, 0.86], [538, 0.86], [538, 0.86], [538, 0.86], [538, 0.86], [549, 0.82], [549, 0.82], [549, 0.82], [549, 0.82], [550, 0.75], [550, 0.75], [550, 0.75], [550, 0.75], [550, 0.75], [550, 0.75], [568, 1.1], [568, 1.1], [568, 1.1], [568, 1.1], [568, 1.1], [568, 1.1], [569, 1.06], [569, 1.06], [608, 0.87], [608, 0.87], [608, 0.87], [608, 0.87], [608, 0.87], [608, 0.87], [694, 1.49], [694, 1.49], [694, 1.49], [694, 1.49], [712, 1.39], [712, 1.39], [712, 1.39], [712, 1.39], [717, 1.29], [717, 1.29], [717, 1.29], [717, 1.29], [717, 1.29], [717, 1.29], [731, 1.39], [731, 1.39], [731, 1.39], [731, 1.39], [731, 1.39], [731, 1.39], [752, 1.18], [752, 1.18], [752, 1.18], [752, 1.18], [752, 1.18], [752, 1.18], [765, 1.09], [765, 1.09], [765, 1.09], [765, 1.09], [765, 1.09], [765, 1.09], [781, 1.25], [781, 1.25], [811, 1.18], [811, 1.18], [811, 1.18], [811, 1.18], [811, 1.18], [811, 1.18], [825, 1.13], [825, 1.13], [859, 1.08], [859, 1.08], [859, 1.08], [859, 1.08], [859, 1.08], [859, 1.08]]}]}, "measured": ["The measured heat capacity is 17.5 J/(K·mol of atoms) (quoted by Swanson, thesis, 2021).", "Measured: bulk modulus 189 GPa (single crystal, from single-crystal elastic constants).", "Measured: density 6.7 g/cm³ (garnet).", "Measured: density 6.67 g/cm³ (garnet).", "Measured: heat capacity 350 J/(mol K) (single crystal, 295 K).", "Measured: heat capacity 350 J/(mol K) (garnet).", "Measured: linear thermal expansion coefficient 9.3 10⁻⁶/K (garnet, single crystal).", "Measured: linear thermal expansion coefficient 8.8 10⁻⁶/K (ceramic)."], "structure": {"cell": {"a": 11.898}, "sites": [["Lu", "24c", 0.125, 0, 0.25], ["Al", "16a", 0, 0, 0], ["Al", "24d", 0.375, 0, 0.25], ["O", "96h", 0.0298, 0.0522, 0.6495]], "relaxed_in": "r²SCAN", "starting_structure": "a calculated one from the Materials Project"}, "ground_state": {"method": "r²SCAN", "program": "dft", "energy_above_hull_meV_per_atom": 0, "magnetic_order": "none"}, "notes_on_the_results": {"notes": ["The wavevectors were chosen by the learned potentials PET-MAD and PET-OMat, which give 7.4 and 8.0 × 10⁻⁶/K for the mean coefficient, on structures that the potentials relaxed and DFT didn't. In our tests on smaller cells such a set typically missed a denser one's mean coefficient by 1%, and one time in ten by 4%.", "No mode at these wavevectors has a negative Grüneisen parameter.", "In DFT the crystal has no imaginary mode at the wavevectors that were calculated for these numbers, near the volume that zero-point motion gives it. It is stable throughout the zone in the learned potentials PET-MAD and PET-OMat, on structures that the potentials relaxed and DFT didn't.", "A separate calculation of its harmonic spectrum, by frozen waves, found no imaginary mode at its own wavevectors."]}, "run_times": {"this_property": ["The learned potential PET-MAD, relaxation, and quasi-harmonic phonons in supercells (80-atom unit cell): 2.5 min on 16 vCPUs (AMD EPYC).", "The learned potential PET-OMat, relaxation, and quasi-harmonic phonons in supercells (80-atom unit cell): 3.3 min on 16 vCPUs (Intel Xeon).", "r²SCAN single point, 24 runs: from 13 s (80 atoms, 3×3×3 k-mesh) to 1.7 min (160 atoms, 8 k-points) on 16 vCPUs (AMD EPYC), summing to 21 min.", "Together these used 7.2 vCPU-hours."]}}